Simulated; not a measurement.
{"formula": "Rb2AgHg2Cl8", "space_group": "C2/m", "property": "refractive index and optical absorption", "method": {"name": "r²SCAN+rVV10 by independent particles, moved to HSE06's gap, without excitons, local fields, phonons or spin–orbit coupling", "program": "dft", "known_error": "We have no test on magnets, and in our tests on 54 other crystals with direct gaps over 1.2 eV, it missed the refractive index measured below the gap by 3% on average."}, "notes": ["The onsets share the error of HSE06's gap. We have no test on such magnets, and in our tests on 44 magnetic insulators of 3d metals HSE06 missed the measured gap by 0.7 eV on average.", "The remaining notes are on the crystal's structure and ground state.", "Without a U, the gap in r²SCAN+rVV10 of a compound with moments on an open d shell can be several times too narrow.", "r²SCAN+rVV10 can choose the wrong magnetic order, or give one to a crystal that really has none."], "caution": "Some of these results are doubtful; see the notes after them.", "structure": {"cell": {"a": 11.448, "b": 6.808, "c": 9.508, "beta": 107.69}, "sites": [["Rb", "4i", 0.4017, 0, 0.1739], ["Ag", "2a", 0, 0, 0], ["Hg", "4i", 0.1381, 0, 0.399], ["Cl", "4i", 0.0766, 0, 0.698], ["Cl", "4i", 0.3508, 0, 0.5054], ["Cl", "8j", 0.1428, 0.2489, 0.1387]], "relaxed_in": "r²SCAN+rVV10", "starting_structure": "a calculated one, made by putting other elements into a structure from the Materials Project or the Crystallography Open Database and relaxing it with the learned potential PET-OMat"}, "values": {"refractive_index_at_long_wavelengths": 2.01, "electronic_permittivity": 4.02, "refractive_index_at_589_nm": 1.73, "refractive_index_at_589_nm_by_polarisation": {"along b": 0.99, "at 20° from c": 1.8, "at 37° from a": 2.19}, "birefringence_at_long_wavelengths": 0.413, "birefringence_at_589_nm": 1.202, "abbe_number": null, "onset_of_direct_absorption_at_1_per_μm_eV": 1.68, "onset_above_band_gap_eV": 0.01, "onset_of_direct_absorption_at_10_per_μm_eV": 1.68, "direct_absorption_at_589_nm_per_μm": 0, "efficiency_of_an_ideal_solar_cell_0.5_μm_thick_by_direct_absorption_percent": 10.8}, "ground_state": {"method": "r²SCAN+rVV10", "program": "dft", "energy_above_hull_meV_per_atom": 13, "magnetic_order": "antiferromagnetic"}, "notes_on_the_results": {"notes": ["Every transition is moved up by 0.99 eV, which makes the least direct gap 1.68 eV, as in HSE06. That is also its band gap, to within 0.02 eV.", "The transition across r²SCAN+rVV10's least direct gap is weak: its Kane energy 2|p|²/m is 0.25 eV, as a mean over polarisations. No transition at that point up to 3.0 eV higher has a mean Kane energy of 1 eV. But absorption is strong just above that gap, so the transition across the least direct gap doesn't describe the edge.", "Some polarisation reaches 1 per μm at 1.68 eV, but from 2.02 to 2.72 eV none does, and only at 4.78 eV do they all. The first polarisation lies along b and the last at 20° from c, 90° apart. In between, the strongest absorption falls back to 0.00 per μm, at 2.02 eV.", "Up to 9 eV, the mean ε₂, smoothed by 0.1 eV, has 6 peaks, of which the lowest in energy and the most prominent are 1.6 at 2.9 eV, 1.4 at 4.4 eV, 3.4 at 7.2 eV and 4.7 at 8.4 eV.", "The mean index rises by 0.7793 from 656 to 486 nm, for an Abbe number of 0.9, which doesn't count, since the crystal absorbs at or near those wavelengths.", "Sunlight (AM1.5G) offers 23.4 mA/cm² above the band gap of 1.67 eV, of which a film 500 nm thick on a mirror, with no reflection at its front, absorbs 8.8. With only the radiative loss of a perfect absorber with that gap, a film's efficiency would be 10.8%. That is as uncertain as the absorption near the edge.", "The shift exceeds the gap that it corrects, so the strength of the absorption near the edge is uncertain. Where that absorption is strong, the index is uncertain too, even at long wavelengths. In a magnet one shift for all transitions is crude, and those within an ion's own shell, which colour many such crystals, are missing. If p, d or f levels of Hg form a band edge, spin–orbit coupling mixes them, which can brighten a weak or forbidden transition, though not one that parity forbids, and can shrink the spread between polarisations.", "A weaker band lies below the main absorption, and the onset at 1 per μm may be either's."]}, "run_times": {"this_property": ["HSE06 single point with band energies (26 atoms, 12 k-points, bands at 7 k-points, spin-polarised): 88 s on 32 vCPUs (Intel Xeon).", "r²SCAN+rVV10 single point with independent-particle optics (26 atoms, 72 k-points, 36-point k-mesh for the optics, 259 bands, k·p interpolation between the k-points, spin-polarised): 2.4 min on 16 vCPUs (Intel Xeon).", "r²SCAN+rVV10 single point with independent-particle optics (26 atoms, 72 k-points, 1 k-point for the optics, 40 empty bands, spin-polarised): 88 s on 16 vCPUs (Intel Xeon).", "Together these used 1.8 vCPU-hours."]}}